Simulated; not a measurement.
{"material": "amorphous SiO₂/largely crystalline HfO₂ with an oxide layer of 50% Be and 50% C, at 3.6×10¹⁴ cations/cm²", "family": "thinner and thicker dipole layers between amorphous silica and largely crystalline hafnia", "design": {"dopant": "Be", "codopant": "C", "share": 50, "cations": 4}, "added_cations_1e14_per_cm2": {"Be": 1.81, "C": 1.81}, "method": "Learned potentials made this structure. NEP89 quenched the two films, and PET-MAD relaxed them, and then, with every mass set to 25 u, melted the middle of the stack at 5000 K, held it at 3200 K for 4.5 ps, cooled it to 1400 K in 9 ps and then to 100 K, and relaxed it. r²SCAN at 500 eV (PAW, Γ point, dipole correction) then relaxed it for up to 12 steps, towards 0.12 eV/Å. Atoms tagged 0 stayed where the potentials put them, and those tagged 2 moved as one body. The undoped stacks' and crystalline oxides' values were calculated beforehand in the DFT code, with the same PAW files. A threshold shift is the vacuum step of a blank, which is the same stack with a layer of HfO₂, less this stack's. In trials with C alone, at eight cations a cell, no chain of bonds joined the silica to the hafnia in 12 of 16 cells. The shift of such a cell is that of two separate faces with the oxide between them, and not of a bonded gate stack. About half of the carbon was free CO₂. The blank's layer has as many cations as this one. What HSE06 adds to the blank is taken from a blank with eight. No cell was tested for whether bonds still join the silica to the hafnia.", "check_against_measurements": "At this dose the method failed its check. With La, Al and Y, mean shifts from the blank were 0.165 V off, where predicting no shift gives 0.166, though the three came out in the measured order. From the stack with no layer, which wasn't the check's zero, they were 0.05 V off. The measured values were interpolated or scaled from other doses, and the other elements and quantities are unchecked at this one. No measured shift was compared for Be. No measured shift was compared for C.", "limits": "There is no silicon channel, gate metal or fixed charge, and the layer was put at the interface by hand. The potentials have no explicit long-range electrostatics. PET-MAD's energies favour large dipoles more than r²SCAN's do, so it probably exaggerates differences between layers. The slab's free faces can set its gap. The melt's height is fixed by an assumed volume for each oxide, which the added thickness mostly repeats.", "note": "This is one small glass. Its step scatters from glass to glass by 0.6 to 1.2 V, depending on the layer, so only the mean of many is a prediction. A state's shares are as the DFT code divides it among the atoms, and another division would give other shares.", "zero_of_the_shifts": "The blank only adds HfO₂ to HfO₂, which should shift nothing, yet its vacuum step lies 0.21 ± 0.05 V from that of the stack with no layer, for an unknown cause. So the zero of these shifts is unsure by about that much, and those from the blank were mostly more negative than the measured ones. This layer's mean shift is negative from the blank and positive from the stack with no layer, so the calculation doesn't show which way it moves a threshold.", "threshold_shift_of_all_cells_V": {"mean": -0.078, "standard_error": 0.097, "cells": 120, "mean_from_the_stack_with_no_layer": 0.145}, "r2SCAN": {"vacuum_step_hafnia_less_silica_eV": -1.831, "slab_gap_eV": 4.504, "highest_filled_state_shares": {"O": 0.94, "Si": 0.0, "Hf": 0.04, "Be": 0.01, "C": 0.0}, "lowest_empty_state_shares": {"O": 0.4, "Si": 0.0, "Hf": 0.6, "Be": 0.0, "C": 0.0}, "threshold_shift_V": -0.54, "largest_force_left_eV_per_angstrom": 0.118, "dopants": {"Be": {"effective_coordination_number": 3.44, "oxygen_bond_angstrom": 1.59, "share_of_its_oxygens_on_Si": 0.29, "share_of_its_oxygens_on_Hf": 1.0}, "C": {"effective_coordination_number": 2.96, "oxygen_bond_angstrom": 1.28, "share_of_its_oxygens_on_Si": 0.0, "share_of_its_oxygens_on_Hf": 1.0}}, "Si_O_Si_bridges": 43, "oxygens_on_one_Si": 10, "O_O_bonds": 0}, "structure_from_the_learned_potentials": {"cell_angstrom": [10.5, 10.5, 28.0], "elements": "O O Si O Si Si Si O O O O Si O O O O O O O Si O Si O Si O Si Si O O Si O Si O O O O O Si O O Si O Si Si O O Si O O O O Si Si O O O Si O Si O O O O O O O O Si O Si Si O O O O O Hf O O Hf Hf Hf O O Hf O O O O O Hf O O Hf Hf Hf Hf O O O O O Hf O Hf O O O Hf O O O O O O O Hf Hf Hf Hf Hf O Hf Hf O O O O O O Hf O O Hf O O O Hf O O Hf O O O Be O O C O O O O Be C", "tags": "1010111001001001011010101001001001000011101110100000010011100111011000101121211111112112222112121211112112212112222211111121211111112111122111111111111111", "positions_angstrom": [[3.636, 1.61, 10.04], [4.858, 1.587, 7.55], [5.039, 6.969, 9.397], [4.294, 5.002, 6.628], [1.495, 2.66, 13.584], [3.726, 2.3, 11.548], [2.415, 4.279, 15.675], [9.667, 4.363, 6.033], [8.791, 8.791, 8.176], [2.229, 2.659, 12.108], [9.619, 6.216, 7.696], [8.195, 3.984, 6.653], [4.585, 6.002, 10.603], [8.882, 0.385, 5.081], [7.023, 5.058, 6.297], [9.579, 4.619, 10.334], [2.601, 3.229, 5.817], [4.359, 1.243, 12.59], [7.999, 2.446, 10.551], [2.325, 1.642, 5.917], [6.248, 5.792, 12.577], [7.65, 1.052, 5.927], [0.617, 9.142, 12.395], [9.894, 7.629, 8.432], [5.38, 9.398, 12.522], [5.708, 5.776, 6.885], [1.197, 8.036, 6.156], [0.936, 6.096, 11.771], [0.794, 8.129, 7.754], [0.125, 5.529, 6.602], [5.626, 8.351, 9.999], [8.999, 10.402, 8.182], [2.305, 1.253, 7.521], [0.665, 8.044, 18.902], [0.942, 1.291, 5.175], [7.701, 0.554, 7.479], [5.988, 5.991, 8.473], [3.509, 1.893, 8.427], [6.93, 0.021, 10.681], [7.486, 8.115, 11.721], [5.6, 4.941, 11.324], [0.524, 9.231, 5.304], [6.329, 9.12, 11.228], [5.3, 0.252, 13.446], [1.678, 4.174, 14.258], [8.339, 3.732, 8.25], [9.994, 6.011, 11.069], [3.242, 3.494, 8.437], [4.696, 9.592, 6.993], [5.389, 7.23, 6.223], [7.774, 2.646, 5.874], [4.857, 0.524, 6.292], [4.173, 8.086, 6.901], [9.429, 10.121, 14.199], [3.883, 7.493, 8.395], [3.593, 0.827, 5.308], [8.21, 3.886, 9.86], [2.469, 9.997, 16.377], [7.518, 6.823, 12.702], [1.544, 5.079, 7.262], [6.196, 0.616, 5.394], [10.439, 2.313, 13.685], [6.899, 4.655, 10.403], [9.916, 7.256, 10.005], [0.556, 6.672, 5.536], [9.326, 0.41, 9.645], [4.72, 3.611, 11.595], [10.387, 0.167, 5.661], [2.803, 8.039, 6.04], [2.924, 4.26, 7.032], [8.298, 0.895, 10.781], [10.269, 0.291, 7.272], [5.023, 2.759, 19.763], [8.55, 1.112, 20.112], [6.146, 4.503, 21.095], [6.103, 3.813, 17.546], [1.871, 6.249, 22.072], [7.885, 7.784, 16.545], [3.014, 1.119, 18.258], [1.698, 6.32, 18.238], [9.245, 8.493, 15.226], [1.67, 9.642, 18.257], [1.987, 3.024, 16.703], [8.5, 7.96, 20.192], [9.556, 1.001, 21.85], [7.835, 6.168, 18.593], [3.134, 7.974, 17.888], [6.144, 1.002, 21.102], [8.342, 2.75, 22.196], [3.201, 8.001, 22.033], [7.034, 6.255, 20.477], [2.996, 7.836, 14.162], [2.388, 5.78, 16.31], [1.871, 9.746, 22.075], [4.162, 8.012, 20.193], [7.034, 2.752, 20.477], [1.272, 2.598, 18.57], [8.34, 6.245, 22.192], [0.788, 4.581, 18.843], [7.583, 7.43, 14.208], [2.623, 9.708, 20.14], [0.124, 7.314, 14.613], [9.558, 4.501, 21.837], [4.03, 3.982, 15.544], [1.319, 7.524, 13.112], [3.197, 0.999, 22.023], [0.12, 2.743, 21.133], [6.732, 5.3, 15.555], [7.034, 9.753, 20.48], [8.545, 4.305, 20.069], [2.649, 6.351, 20.181], [8.34, 9.747, 22.203], [0.119, 6.248, 21.136], [0.118, 9.747, 21.145], [6.144, 8.003, 21.104], [0.831, 4.496, 22.91], [4.169, 4.546, 20.212], [4.117, 0.996, 20.167], [9.033, 7.922, 18.222], [9.278, 4.712, 18.124], [3.401, 1.307, 16.163], [7.067, 2.037, 18.341], [9.556, 8.001, 21.845], [8.588, 1.565, 14.186], [3.199, 4.503, 22.022], [5.156, 6.309, 19.571], [5.254, 7.159, 16.08], [5.078, 9.759, 19.595], [0.457, 0.693, 18.64], [3.549, 4.817, 18.288], [4.826, 5.267, 16.801], [4.577, 10.318, 14.927], [0.831, 1.001, 22.919], [8.972, 0.789, 17.937], [8.654, 4.394, 16.199], [7.6, 3.545, 14.46], [9.773, 2.739, 18.061], [1.87, 2.748, 22.07], [0.83, 7.995, 22.917], [7.831, 9.693, 18.585], [3.777, 8.513, 15.736], [2.559, 2.785, 20.191], [9.975, 9.382, 16.988], [8.511, 1.223, 16.095], [6.875, 6.981, 15.613], [9.06, 0.682, 12.156], [10.235, 6.35, 17.435], [6.146, 2.53, 17.566], [2.411, 1.688, 14.532], [8.915, 6.139, 12.293], [5.371, 1.792, 16.901], [6.724, 0.907, 13.739], [10.014, 10.096, 12.744], [7.678, 4.388, 15.386]]}, "structure_after_r2SCAN": {"cell_angstrom": [10.5, 10.5, 28.0], "elements": "O O Si O Si Si Si O O O O Si O O O O O O O Si O Si O Si O Si Si O O Si O Si O O O O O Si O O Si O Si Si O O Si O O O O Si Si O O O Si O Si O O O O O O O O Si O Si Si O O O O O Hf O O Hf Hf Hf O O Hf O O O O O Hf O O Hf Hf Hf Hf O O O O O Hf O Hf O O O Hf O O O O O O O Hf Hf Hf Hf Hf O Hf Hf O O O O O O Hf O O Hf O O O Hf O O Hf O O O Be O O C O O O O Be C", "tags": "1010111001001001011010101001001001000011101110100000010011100111011000101121211111112112222112121211112112212112222211111121211111112111122111111111111111", "positions_angstrom": [[3.703, 1.585, 10.027], [4.858, 1.587, 7.55], [5.055, 6.973, 9.392], [4.294, 5.002, 6.628], [1.692, 2.467, 13.64], [3.849, 2.232, 11.542], [2.686, 4.075, 15.684], [9.667, 4.363, 6.033], [8.791, 8.791, 8.176], [2.358, 2.512, 12.144], [9.619, 6.216, 7.696], [8.195, 3.984, 6.653], [4.654, 6.013, 10.631], [8.882, 0.385, 5.081], [7.023, 5.058, 6.297], [9.65, 4.594, 10.292], [2.601, 3.229, 5.817], [4.56, 1.187, 12.551], [8.097, 2.426, 10.594], [2.325, 1.642, 5.917], [6.326, 5.725, 12.597], [7.65, 1.052, 5.927], [0.845, 9.096, 12.378], [9.894, 7.629, 8.432], [5.493, 9.306, 12.492], [5.708, 5.776, 6.885], [1.197, 8.036, 6.156], [1.03, 6.064, 11.704], [0.794, 8.129, 7.754], [0.125, 5.529, 6.602], [5.684, 8.352, 9.956], [8.999, 10.402, 8.182], [2.305, 1.253, 7.521], [0.956, 7.845, 18.885], [0.942, 1.291, 5.175], [7.701, 0.554, 7.479], [5.988, 5.991, 8.473], [3.509, 1.893, 8.427], [7.069, -0.033, 10.722], [7.559, 8.005, 11.672], [5.663, 4.918, 11.322], [0.524, 9.231, 5.304], [6.439, 9.054, 11.193], [5.47, 0.162, 13.403], [1.886, 3.979, 14.307], [8.339, 3.732, 8.25], [10.068, 5.979, 11.038], [3.242, 3.494, 8.437], [4.696, 9.592, 6.993], [5.389, 7.23, 6.223], [7.774, 2.646, 5.874], [4.857, 0.524, 6.292], [4.173, 8.086, 6.901], [9.548, 9.943, 14.134], [3.883, 7.493, 8.395], [3.593, 0.827, 5.308], [8.268, 3.857, 9.862], [2.735, 9.796, 16.37], [7.61, 6.742, 12.684], [1.544, 5.079, 7.262], [6.196, 0.616, 5.394], [10.647, 2.104, 13.78], [6.954, 4.632, 10.392], [9.943, 7.247, 10.004], [0.556, 6.672, 5.536], [9.398, 0.413, 9.623], [4.779, 3.588, 11.584], [10.387, 0.167, 5.661], [2.803, 8.039, 6.04], [2.924, 4.26, 7.032], [8.419, 0.872, 10.803], [10.269, 0.291, 7.272], [5.335, 2.539, 19.755], [8.862, 0.893, 20.099], [6.46, 4.28, 21.082], [6.381, 3.595, 17.498], [2.186, 6.027, 22.059], [8.153, 7.554, 16.54], [3.308, 0.899, 18.26], [1.994, 6.111, 18.243], [9.445, 8.333, 15.187], [1.994, 9.434, 18.267], [2.291, 2.824, 16.727], [8.816, 7.743, 20.177], [9.871, 0.778, 21.837], [8.152, 5.944, 18.592], [3.425, 7.772, 17.893], [6.459, 0.78, 21.09], [8.657, 2.528, 22.184], [3.515, 7.778, 22.021], [7.348, 6.033, 20.464], [3.222, 7.677, 14.122], [2.684, 5.576, 16.318], [2.186, 9.524, 22.063], [4.478, 7.791, 20.182], [7.349, 2.529, 20.465], [1.563, 2.378, 18.583], [8.655, 6.022, 22.18], [1.089, 4.358, 18.848], [7.725, 7.337, 14.193], [2.945, 9.492, 20.142], [0.34, 7.198, 14.534], [9.873, 4.278, 21.824], [4.298, 3.779, 15.511], [1.529, 7.453, 13.041], [3.511, 0.776, 22.01], [0.434, 2.52, 21.121], [7.008, 5.14, 15.554], [7.349, 9.53, 20.468], [8.863, 4.074, 20.052], [2.959, 6.127, 20.172], [8.654, 9.524, 22.19], [0.433, 6.026, 21.124], [0.433, 9.524, 21.132], [6.458, 7.78, 21.091], [1.146, 4.273, 22.897], [4.485, 4.325, 20.201], [4.434, 0.778, 20.162], [9.332, 7.707, 18.195], [9.587, 4.487, 18.102], [3.664, 1.113, 16.162], [7.36, 1.835, 18.33], [9.871, 7.778, 21.833], [8.772, 1.405, 14.195], [3.513, 4.28, 22.009], [5.472, 6.091, 19.567], [5.499, 6.989, 16.054], [5.396, 9.537, 19.588], [0.752, 0.466, 18.634], [3.878, 4.601, 18.272], [5.112, 5.063, 16.758], [4.794, 10.177, 14.885], [1.146, 0.778, 22.906], [9.265, 0.571, 17.912], [8.937, 4.219, 16.168], [7.826, 3.377, 14.457], [10.078, 2.518, 18.022], [2.185, 2.525, 22.057], [1.144, 7.773, 22.904], [8.129, 9.476, 18.58], [4.032, 8.341, 15.679], [2.875, 2.562, 20.186], [10.214, 9.19, 16.942], [8.724, 1.019, 16.093], [7.103, 6.827, 15.609], [9.258, 0.629, 12.132], [10.545, 6.126, 17.426], [6.432, 2.315, 17.544], [2.644, 1.494, 14.547], [9.006, 6.056, 12.28], [5.653, 1.558, 16.905], [6.903, 0.783, 13.707], [10.203, 10.017, 12.711], [7.944, 4.221, 15.378]]}, "run_times": ["melt and quench of 2 cells with the learned potential PET-MAD, 64 runs (154 atoms): 2,190 to 4,213 s each on 4 vCPUs (AMD EPYC, Intel Xeon).", "r²SCAN relaxation, 121 runs (154 atoms): 111 to 4,008 s each on 16 vCPUs (AMD EPYC, Intel Xeon).", "HSE06 single point, 4 runs (154 atoms): 328 to 388 s each on 16 vCPUs (AMD EPYC)."]}